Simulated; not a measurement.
{"formula": "Rb2NaTiOF5", "space_group": "I4mm", "property": "spin–orbit splittings at the band edges", "method": {"name": "r²SCAN with spin–orbit coupling", "program": "dft", "known_error": "In our tests on 11 semiconductors with no atom heavier than tellurium, r²SCAN's split-off energies were typically 5% under the measured ones (in Carrier and Wei, arXiv:cond-mat/0403409), while its gaps are usually too narrow, and its spin splittings have had only one test against measurement (Sakano et al., arXiv:1205.3005)."}, "notes": ["The bands, and so the gap, were made self-consistent with spin–orbit coupling, with no atom moved.", "The remaining notes are on the crystal's structure and ground state.", "In a wide-gap oxide of Ti, V, Nb, Ta, Mo or W, the gap in r²SCAN is typically 0 to 15% below the measured edge of absorption, by our tests."], "values": {"r²SCAN_gap_without_the_coupling_eV": 4.55, "r²SCAN_gap_with_the_coupling_eV": 4.54, "valence_top_at": "Γ", "conduction_bottom_at": "Γ", "valence_spin_splitting_meV": 0, "valence_spin_splitting_coefficient_α_eV_Å": "under 0.05", "conduction_spin_splitting_meV": 0, "conduction_spin_splitting_coefficient_α_eV_Å": "under 0.05"}, "structure": {"cell": {"a": 5.98, "c": 8.484}, "sites": [["Rb", "4b", 0, 0.5, 0], ["Na", "2a", 0, 0, 0.247], ["Ti", "2a", 0, 0, 0.7659], ["O", "2a", 0, 0, 0.9657], ["F", "2a", 0, 0, 0.5166], ["F", "8c", 0.2284, 0.2284, 0.7417]], "relaxed_in": "r²SCAN", "starting_structure": "a calculated one from the Open Quantum Materials Database"}, "ground_state": {"method": "r²SCAN", "program": "dft", "energy_above_hull_meV_per_atom": 0, "magnetic_order": "none"}, "notes_on_the_results": {"notes": ["Without the coupling, neither edge is a threefold level that lies clear of the other bands, so no split-off energy is given.", "Spins at the valence edge: the band's two branches lie within 1 meV of each other. Near Γ they have no splitting that is linear in k, or one with a coefficient under 0.05 eV Å.", "Spins at the conduction edge: the band's two branches lie within 1 meV of each other. Near Γ they have no splitting that is linear in k, or one with a coefficient under 0.05 eV Å."]}, "run_times": {"this_property": ["r²SCAN+SOC single point with band energies (10 atoms, 75 k-points, with a search for the band edges over many further k-points): 18 s on 16 vCPUs (AMD EPYC)."]}}